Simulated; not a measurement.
{"formula": "ZnAlCrS4", "space_group": "Imma", "property": "effective masses", "method": {"name": "r²SCAN without spin–orbit coupling or phonons, as the bare bands' conductivity masses, averaged over each edge's carriers at 300 K", "program": "The DFT code and BoltzTraP2 26.3.1", "known_error": "We have no test on magnets, whose masses depend strongly on the functional."}, "notes": ["A carrier's mass is the harmonic mean over directions.", "The distance to the next band is the least at one k-point, among the states within 0.1 eV of the edge.", "The moments are held in their order, which a real crystal may have lost at 300 K. Another order, even of nearly the same energy, can halve or double a heavy mass.", "The remaining notes are on the crystal's structure and ground state.", "r²SCAN can choose the wrong magnetic order, or give one to a crystal that really has none."], "caution": "Some of these results are doubtful; see the notes after them.", "values": {"electron_mass_mₑ": 0.78, "electron_masses_by_direction_mₑ": {"along a": 0.52, "along b": 0.74, "along c": 1.7}, "electron_density_of_states_mass_mₑ": 1.3, "effective_density_of_conduction_states_at_300_K_per_cm3": 3.7e+19, "distance_to_the_next_conduction_band_of_its_spin_eV": 0.0, "hole_mass_mₑ": 1.1, "hole_masses_by_direction_mₑ": {"along b": 0.63, "along c": 1.3, "along a": 2.2}, "hole_density_of_states_mass_mₑ": 1.2, "effective_density_of_valence_states_at_300_K_per_cm3": 3.4e+19, "distance_to_the_next_valence_band_of_its_spin_eV": 0.0}, "structure": {"cell": {"a": 7.068, "b": 7.078, "c": 10.013}, "sites": [["Zn", "4e", 0, 0.25, 0.6262], ["Al", "4c", 0.25, 0.25, 0.25], ["Cr", "4a", 0, 0, 0], ["S", "8h", 0, 0.0191, 0.2406], ["S", "8i", 0.2317, 0.25, 0.0099]], "relaxed_in": "r²SCAN", "starting_structure": "a calculated one from the Materials Project"}, "ground_state": {"method": "r²SCAN", "program": "dft", "energy_above_hull_meV_per_atom": 0, "magnetic_order": "antiferromagnetic"}, "notes_on_the_results": {"notes": ["HSE06 puts a band edge in another valley, so the masses may differ from these.", "The magnetic cell is twice as large as the crystal's primitive cell. That folds the bands, so the next band can be the same one, brought from another wavevector.", "The remaining notes are on the crystal's structure and ground state.", "Without a U, the gap in r²SCAN of a compound with moments on an open d shell can be several times too narrow."]}, "run_times": {"this_property": ["r²SCAN single point with band energies, 6 runs (28 atoms, 72 k-points, spin-polarised): from 17 s (bands at 26 k-points) to 4.5 min (bands at 251 k-points) on 16 vCPUs, summing to 12 min.", "BoltzTraP2, band interpolation and Boltzmann transport (28 atoms, 20 bands, 588 irreducible k-points): 12 s on 4 vCPUs (AMD EPYC).", "Together these used 3.2 vCPU-hours."]}}